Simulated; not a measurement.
{"formula": "K2LiAsI6", "space_group": "R-3", "property": "Bader charges", "method": {"name": "r²SCAN+rVV10, with Bader's analysis of the density", "program": "our DFT code", "known_error": "In our tests on over 100 crystals, our DFT code's and VASP's mean charges of an element differed by 0.01 e in the median, and by about 0.3 e at most, in perchlorates, where our DFT code's match a calculation with all the electrons."}, "notes": ["A Bader charge is not an oxidation state: in a salt it's usually smaller, and in an alloy it also counts how the atoms share the space.", "Our own script averages the atoms' charges, and gives any maximum of the density on a bond between two like atoms of a non-metal or metalloid to those atoms.", "The values leave out spin–orbit coupling.", "The remaining notes are on the crystal's structure and ground state.", "The gap of a halide in r²SCAN+rVV10 is typically 25 to 35% too narrow, by our tests.", "With spin–orbit coupling a gap in r²SCAN+rVV10 is usually too narrow, so it needn't be nearer the real one than the gap without."], "values": {"mean_charges_e": {"K": 0.86, "Li": 0.91, "As": 0.69, "I": -0.55}, "mean_basin_volumes_Å3": {"K": 24.1, "Li": 4.2, "As": 18.2, "I": 49.5}}, "structure": {"cell": {"a": 8.179, "c": 19.044}, "sites": [["K", "6c", 0, 0, 0.2414], ["Li", "3a", 0, 0, 0], ["As", "3b", 0, 0, 0.5], ["I", "18f", 0.012, 0.4275, 0.2518]], "relaxed_in": "r²SCAN+rVV10", "starting_structure": "a calculated one from the Alexandria database"}, "ground_state": {"method": "r²SCAN+rVV10", "program": "our DFT code", "energy_above_hull_meV_per_atom": 43, "magnetic_order": "none"}, "notes_on_the_results": {"notes": ["The remaining notes are on the crystal's structure and ground state.", "The crystal's relaxation began in space group R3 with 10 atoms in the primitive cell, and ended within 0.03 Å of the higher symmetry of space group R-3."]}, "run_times": {"this_property": ["Our DFT code, r²SCAN+rVV10 single point with Bader charges (10 atoms, 5×5×5 k-mesh): 66 s on 4 vCPUs (Intel Xeon)."]}}